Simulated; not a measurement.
{"formula": "Pd2RhS2", "space_group": "Ibam", "property": "optical response and colour of a metal", "method": {"name": "r²SCAN", "program": "dft", "known_error": "In our tests on 21 metals, its reflectance near 633 nm missed the measured one by 4 percentage points in the median, but by 19 to 28 in copper, TiN and AuAl₂, and in an earlier test by 38 in VN."}, "notes": ["The spectrum is that of independent particles, without local fields or spin–orbit coupling. The free electrons' damping isn't calculated, but taken as 0.1 eV. The transitions between bands are smeared by 0.1 eV, and their lifetimes, which would smooth peaks and dips, are left out.", "A reflectance is a flat surface's at normal incidence, and the colour is that of its mirror reflection in daylight. They and ε are means over polarisations. The film is free-standing and has that mean ε, and the sunlight is AM1.5G. The sphere is far smaller than the wavelength, and a value for a range is a mean over photon energy.", "The lowest plasmon is taken as the first energy at which ε₁ rises through zero with an ε₂ under 2, or under 5 if that zero is sharp. The strongest peak of energy loss can lie far higher. Over 8 eV ε₁ often grazes zero, so the plasmon can be many eV wide, and another zero could have counted. Its energy hasn't been tested against measurement."], "structure": {"cell": {"a": 5.904, "b": 10.013, "c": 5.241}, "sites": [["Pd", "8j", 0.1116, 0.3792, 0], ["Rh", "4a", 0, 0, 0.25], ["S", "8j", 0.22, 0.1431, 0]], "relaxed_in": "r²SCAN", "starting_structure": "a calculated one from the Alexandria database"}, "values": {"unscreened_plasma_energy_of_free_electrons_eV": 3.29, "least_unscreened_plasma_energy_over_polarisations_eV": 3.16, "polarisation_of_plasmon_and_onset": "none, as they are those of the mean ε", "lowest_plasmon_eV": 20.22, "interband_onset_eV": null, "reflectance_percent": {"450 nm": 53, "550 nm": 56, "633 nm": 55, "650 nm": 55}, "permittivity_at_633_nm": {"ε1": 2.3, "ε2": 23}, "interband_ε2": {"0.5 eV": 26, "0.75 eV": 28, "1 eV": 33, "1.25 eV": 28, "1.5 eV": 26, "2 eV": 23, "3 eV": 14, "5 eV": 5.0}, "colour_CIELAB": {"L*": 79, "a*": -1, "b*": 2, "C*": 2}, "sunlight_absorbed_by_an_opaque_piece_percent": 44, "daylight_through_a_10_nm_film_percent": 21, "width_of_hyperbolic_range_eV": 0.0, "absorption_of_a_small_sphere_in_water_um2_per_um3": {"400 to 700 nm": 15, "700 to 1350 nm": 4.5}, "mean_interband_ε2_from_800_to_2500_nm": 29}, "ground_state": {"method": "r²SCAN", "program": "dft", "energy_above_hull_meV_per_atom": 120, "magnetic_order": "none"}, "notes_on_the_results": {"notes": ["The free electrons' plasma energy is 3.29 eV (3.3 along a, 3.2 along b and 3.4 along c). The mean ε₁ first rises through zero at 0.59 eV, but with an ε₂ of 29 that is too damped to count as a plasmon. The lowest zero that is sharp, or has little loss, is the plasmon at 20.22 eV.", "Up to 8 eV, the mean ε₂ of the transitions between bands has local peaks of 34 at 1.0 eV and 6.1 at 6.9 eV. It is already over 1 at 0.3 eV, the lowest energy that is looked at, so no onset is given. A clear window, in which it stays under 1 just above the plasmon, is looked for only where the plasmon lies under 5 eV.", "At 633 nm, by axis, ε is 6.0 + 26i along a, −2.8 + 20i along b and 3.7 + 23i along c. Depending on the polarisation, it reflects 55% along a, 56% along b and 54% along c, a contrast of 3 points by the unrounded values.", "Between 0.5 and 5 eV, a small sphere of it in water absorbs with its most prominent peak at 4.48 eV, where its cross-section for each volume is 68 μm² per μm³ and ε is −1.4 + 5.1i for the polarisation that absorbs most. The sphere's plasmon needs ε₁ near −3.5 and a small ε₂.", "From 1.09 eV to 2.26 eV, ε₁ is negative for one polarisation and positive for another, and that is the widest of several such stretches. But to count as hyperbolic it has to be larger in size than ε₂ in both, and no such range is 0.05 eV wide. Within that stretch it comes nearest at 1.28 eV, where ε is 17 + 26i along a, −6.6 + 34i along b and 11 + 25i along c."]}, "run_times": {"this_property": ["r²SCAN single point with independent-particle optics (10 atoms, 432 k-points, 145 bands, k·p interpolation between the k-points): 3.9 min on 4 vCPUs (Intel Xeon)."]}}